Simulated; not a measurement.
{"formula": "CoNb2S6", "space_group": "P-1", "property": "lattice thermal conductivity", "of": {"temperature_K": 300}, "method": {"name": "the phonons' Boltzmann equation with three-phonon, four-phonon and isotope scattering but none by electrons or spins, and wave-like tunnelling between branches, on forces from r²SCAN+rVV10", "program": "The DFT code, phono3py 4.13 and FourPhonon 1.3, with our own scripts for the force constants", "known_error": "In our test on six metals, against the lattice's part in published calculations that have the electrons' scattering, three came within 15% and three were about 2 to 4 times too high, and four carbides and nitrides that we checked for their high values were 4 to 9 times too high."}, "notes": ["The crystal is taken as perfectly ordered, and any mixing of its elements on one kind of site, as in a solid solution, would usually lower the conductivity, and greatly if their masses differ widely.", "The conductivity is a mean over directions, for the perfect lattice as it is at 0 K, whether or not that survives to this temperature.", "The force constants were fitted to the forces in 70 randomly displaced supercells, without the long-range forces of Born charges, which need a gap.", "Across weak bonds the value is the least sure: in three layered crystals, other random supercells moved it by 11 to 24%, and the ratio of the best direction to the worst by up to 37%.", "The forces are those of the antiferromagnetic state that was calculated, at 0 K. Heat that the spins carry is left out, and so is their scattering of phonons. That scattering would lower the lattice's part, above all where the spins are disordered.", "The strongest bonds set the cubic forces' share, which says little of a loosely held atom.", "The carriers' medians are weighted by the heat that each mode carries, and that of the free path needn't be the product of the other two. These medians follow whichever modes still carry the heat, so more scattering can raise them.", "The carriers' speed along a direction is only its part that way, and the figures that name no direction are of the mean.", "Branches are counted from the lowest at each wavevector.", "The phonons' mesh has 405 wavevectors, and a listed mode's share of the heat is that of all its equivalent wavevectors together. The modes nearest Γ also stand for the longer waves that the mesh misses, so their shares, and those of the lowest frequencies, depend on the mesh.", "Tunnelling between branches is in the conductivity, and is left out of the shares of the heat and of the medians.", "An element's sites are numbered in the order in which the structure lists them.", "The heat capacity and the diffusivity too are the vibrations' alone.", "The supercells' electrons are smeared by 0.2 eV, which weakens any anomaly that comes from the Fermi surface.", "Wavevectors q are in the reciprocal axes of the conventional cell.", "The remaining notes are on the crystal's structure and ground state.", "r²SCAN+rVV10 can give a metal moments that are too large, or that the real one lacks, and can choose the wrong order."], "caution": "The crystal's structure or ground state is in some doubt; see the notes after the results.", "structure": {"cell": {"a": 6.145, "b": 6.546, "c": 9.079, "alpha": 101.74, "beta": 95.41, "gamma": 104.41}, "sites": [["Co", "2i", 0.0012, 0.2681, 0.4995], ["Nb", "2i", 0.0802, 0.4533, 0.2092], ["Nb", "2i", 0.0807, 0.9541, 0.2096], ["S", "2i", 0.2103, 0.3484, 0.7247], ["S", "2i", 0.21, 0.8474, 0.7279], ["S", "2i", 0.2218, 0.6878, 0.037], ["S", "2i", 0.2242, 0.1876, 0.0363], ["S", "2i", 0.2967, 0.8013, 0.3854], ["S", "2i", 0.3008, 0.3029, 0.382]], "relaxed_in": "r²SCAN+rVV10", "starting_structure": "a calculated one from the Open Quantum Materials Database"}, "values": {"conductivity_W_per_m_K": 9.1, "conductivity_by_axis_W_per_m_K": {"a": 3.0, "b": 18, "c": 7.8}, "principal_conductivities_W_per_m_K": [1.7, 7.5, 18], "isotopically_pure_conductivity_W_per_m_K": 9.2, "conductivity_in_100_nm_grains_W_per_m_K": 6.4, "conductivity_by_axis_within_one_100_nm_grain_W_per_m_K": {"a": 1.8, "b": 13, "c": 5.7}, "frequency_below_which_heat_is_carried_in_100_nm_grains_cm-1": {"50%": 86, "90%": 205}, "percent_of_heat_by_the_lowest_three_branches_in_100_nm_grains": 42, "lattice_thermal_diffusivity_mm2_per_s": 4.8, "isochoric_heat_capacity_MJ_per_m3_K": 1.91, "heat_carriers": {"median_free_path_nm": 34, "median_speed_km_per_s": 2.7, "median_lifetime_ps": 11, "percent_of_heat_capacity_that_carries_half_the_heat": 3.0}, "heat_carriers_along_the_best_direction": {"median_speed_km_per_s": 2.6, "median_lifetime_ps": 8.9, "percent_of_heat_capacity_that_carries_half_the_heat": 2.6}, "heat_carriers_along_the_worst_direction": {"median_speed_km_per_s": 1.6, "median_lifetime_ps": 45, "percent_of_heat_capacity_that_carries_half_the_heat": 0.11}, "frequency_below_which_heat_is_carried_cm-1": {"50%": 74, "90%": 189}, "percent_of_heat_by_frequency_cm-1": {"0 to 25": 8, "25 to 50": 26, "50 to 75": 16, "75 to 100": 18, "100 to 125": 9, "125 to 150": 5, "150 to 175": 4, "175 to 200": 5, "200 to 225": 2, "225 to 250": 1, "over 250": 4}, "percent_of_heat_by_branch": {"1": 17, "2": 18, "3": 16, "4": 6, "5": 7, "6": 8, "7 to 54": 28}, "modes_that_carry_the_most_heat": [{"branch": 3, "at": "q = (1/9, −1/9, 0)", "equivalent_wavevectors": 2, "frequency_cm-1": 39, "speed_km_per_s": 6.4, "lifetime_ps": 52, "percent_of_heat": 2.6}, {"branch": 3, "at": "q = (1/9, 0, 0)", "equivalent_wavevectors": 2, "frequency_cm-1": 19, "speed_km_per_s": 3.0, "lifetime_ps": 140, "percent_of_heat": 1.5}, {"branch": 3, "at": "q = (1/9, 1/9, 0)", "equivalent_wavevectors": 2, "frequency_cm-1": 41, "speed_km_per_s": 6.0, "lifetime_ps": 39, "percent_of_heat": 1.4}, {"branch": 3, "at": "q = (2/9, −1/9, 0)", "equivalent_wavevectors": 2, "frequency_cm-1": 42, "speed_km_per_s": 5.3, "lifetime_ps": 47, "percent_of_heat": 1.3}, {"branch": 2, "at": "q = (1/9, 0, 0)", "equivalent_wavevectors": 2, "frequency_cm-1": 12, "speed_km_per_s": 2.1, "lifetime_ps": 150, "percent_of_heat": 0.8}, {"branch": 1, "at": "q = (1/9, 0, 0)", "equivalent_wavevectors": 2, "frequency_cm-1": 9, "speed_km_per_s": 2.2, "lifetime_ps": 140, "percent_of_heat": 0.8}, {"branch": 3, "at": "q = (0, 1/9, 0)", "equivalent_wavevectors": 2, "frequency_cm-1": 38, "speed_km_per_s": 6.4, "lifetime_ps": 15, "percent_of_heat": 0.7}, {"branch": 2, "at": "q = (0, 1/9, −1/5)", "equivalent_wavevectors": 2, "frequency_cm-1": 35, "speed_km_per_s": 4.6, "lifetime_ps": 22, "percent_of_heat": 0.6}], "heat_capacity_weighted_anharmonic_linewidth_percent_of_frequency": 0.97, "cubic_forces_at_classical_thermal_displacements_percent_of_harmonic": 15, "four_phonon_percent_of_heat_carrying_phonons_scattering": 7, "tunnelling_percent_of_conductivity": 3}, "ground_state": {"method": "r²SCAN+rVV10", "program": "dft", "energy_above_hull_meV_per_atom": 76, "magnetic_order": "antiferromagnetic", "kind_of_order_is_decided_in_this_method": false}, "notes_on_the_results": {"notes": ["The direction of the lowest principal value lies 2° from the normal to b and c.", "In r²SCAN+rVV10 the crystal has no gap, or one of under 0.1 eV. Heat that electrons carry, which is most of a good metal's, is left out, and so is their scattering of phonons. In our test, InAs, InSb and black phosphorus, whose calculated gaps are under 0.1 eV, came within 13% of their measured conductivities. Cu, TiC and θ-TaN came within 15% of the lattice's part in published calculations that have that scattering, but W was 4 times as high. Al was about 2 to 3.5 times as high as published even without it. TiN, HfN, TaC and NbC, which were checked for their high values, were 4 to 9 times as high as published lattice parts.", "The conductivity would be 11% higher without four-phonon scattering, and 7% lower in the relaxation-time approximation.", "Our own correction for the longest sound waves, which phono3py's mesh samples poorly, gives 7% of the conductivity.", "The grains' walls are taken to scatter every phonon. The conductivity in grains includes 0.29 W/(m K) of tunnelling, which was calculated again with the walls' scattering added to the modes' widths. The values by axis within one grain include tunnelling.", "Tunnelling isn't calculated again for the mean values without four-phonon scattering and with one isotope of each element, but is held at 0.28 W/(m K).", "By the fitted force constants, the lowest optical mode at Γ is 58 cm⁻¹, moving the atoms mostly along b, with 88% of its kinetic energy on Co; and the lowest mode of the waves that double the cell, at q = (1/2, 0, 1/2), is 29 cm⁻¹, moving the atoms mostly along b, with 47% of its kinetic energy on Nb (24% on Nb2 and 23% on Nb1), 42% on S and 11% on Co. Under 40 cm⁻¹ the fit can be off by tens of cm⁻¹, and can hide a weak instability. A mode can be low because its atoms are heavy, so these shares needn't show which atom is held most loosely.", "A separate calculation of its harmonic spectrum, by frozen waves, found no imaginary mode at its own wavevectors.", "The remaining notes are on the crystal's structure and ground state.", "The crystal's relaxation began in space group C2/m with 9 atoms in the primitive cell, and didn't keep that symmetry.", "The magnetic order is undecided, since the lowest states are too close to rank with confidence.", "Against the structure on which the magnetic orders were first compared, the lowest one's relaxation strains the crystal by up to 1.5% and shifts atoms by up to 0.12 Å.", "The ground state's bands, in r²SCAN+rVV10, touch or overlap only slightly, and that functional can close a real gap."]}, "run_times": {"this_property": ["Drawing of randomly displaced supercells: 5 s on 4 vCPUs (AMD EPYC).", "r²SCAN+rVV10 single point, 72 runs (spin-polarised): from 2.1 min (108 atoms, 2×2×2 k-mesh) to 28 min (180 atoms, 12 k-points) on 16 vCPUs, summing to 9.8 h.", "r²SCAN+rVV10 single point, 2 runs (180 atoms, 18 k-points, spin-polarised): 9.0 to 12 min each on 32 vCPUs (AMD EPYC).", "phono3py and FourPhonon, phonon Boltzmann transport with three-phonon scattering and randomly sampled four-phonon processes, after a fit of force constants to given forces (18 atoms, 405 three-phonon q-points): 17 min on 16 vCPUs (AMD EPYC).", "Together these used 173 vCPU-hours."]}}